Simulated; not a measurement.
{"material": "amorphous SiO₂/largely crystalline HfO₂ with an oxide layer of 50% C and 50% Sr", "family": "dipole layers between amorphous silica and largely crystalline hafnia", "design": {"dopant": "C", "codopant": "Sr", "share": 50}, "added_cations_1e14_per_cm2": {"C": 3.63, "Sr": 3.63}, "method": "Learned potentials made this structure. NEP89 quenched the two films, and PET-MAD relaxed them, and then, with every mass set to 25 u, melted the middle of the stack at 5000 K, held it at 3200 K for 4.5 ps, cooled it to 1400 K in 9 ps and then to 100 K, and relaxed it. r²SCAN at 500 eV (PAW, Γ point, dipole correction) then relaxed it for up to 12 steps, towards 0.12 eV/Å. Atoms tagged 0 stayed where the potentials put them, and those tagged 2 moved as one body. The undoped stacks' and crystalline oxides' values were calculated beforehand in the DFT code, with the same PAW files. A threshold shift is the vacuum step of a blank, which is the same stack with a layer of HfO₂, less this stack's. In trials with C alone, no chain of bonds joined the silica to the hafnia in 12 of 16 cells. The shift of such a cell is that of two separate faces with the oxide between them, and not of a bonded gate stack. About half of the carbon was free CO₂.", "check_against_measurements": "This method missed its check: for six elements, differences between mean shifts were 0.32 V off, where 0.25 was allowed and predicting no change gives 0.44. That supports a large change's direction, and not its size. The other quantities are unchecked. No measured shift was compared for C. Measured with Sr alone, in other stacks: the most negative of five caps of unknown dose (Kirsch et al., Applied Physics Letters, 2008), whose shifts were 0.25 to 0.6 V in size (Sivasubramani et al., VLSI Symposium 2007).", "limits": "There is no silicon channel, gate metal or fixed charge, and the layer was put at the interface by hand. The potentials have no explicit long-range electrostatics. PET-MAD's energies favour large dipoles more than r²SCAN's do, so it probably exaggerates differences between layers. The slab's free faces can set its gap. The melt's height is fixed by an assumed volume for each oxide, which the added thickness mostly repeats.", "note": "This is one small glass. Its step scatters from glass to glass by 0.6 to 1.2 V, depending on the layer, so only the mean of many is a prediction. A state's shares are as the DFT code divides it among the atoms, and another division would give other shares.", "zero_of_the_shifts": "The blank only adds HfO₂ to HfO₂, which should shift nothing, yet its vacuum step lies 0.26 ± 0.05 V from that of the stack with no layer, for an unknown cause. So the zero of these shifts is unsure by about that much, and those from the blank were mostly more negative than the measured ones.", "threshold_shift_of_all_cells_V": {"mean": -0.908, "standard_error": 0.102, "cells": 125, "mean_from_the_stack_with_no_layer": -0.639}, "r2SCAN": {"vacuum_step_hafnia_less_silica_eV": -1.517, "slab_gap_eV": 3.732, "highest_filled_state_shares": {"O": 0.94, "Si": 0.04, "Hf": 0.0, "Sr": 0.02, "C": 0.0}, "lowest_empty_state_shares": {"O": 0.39, "Si": 0.0, "Hf": 0.61, "Sr": 0.0, "C": 0.0}, "threshold_shift_V": 0.148, "largest_force_left_eV_per_angstrom": 0.078, "dopants": {"C": {"effective_coordination_number": 2.71, "oxygen_bond_angstrom": 1.251, "share_of_its_oxygens_on_Si": 0.18, "share_of_its_oxygens_on_Hf": 0.27}, "Sr": {"effective_coordination_number": 5.02, "oxygen_bond_angstrom": 2.539, "share_of_its_oxygens_on_Si": 0.37, "share_of_its_oxygens_on_Hf": 0.53}}, "Si_O_Si_bridges": 44, "oxygens_on_one_Si": 8, "O_O_bonds": 0}, "structure_from_the_learned_potentials": {"cell_angstrom": [10.5, 10.5, 30.0], "elements": "O O Si O O O O Si Si O O Si O O O Si O O Si Si Si O O Si O O O Si O O Si Si O O O O O Si Si O O O Si Si O O Si O O Si O O O O O O O O O Si O Si Si O O O O Si Si O O Si Hf O O O Hf Hf O O O Hf O Hf O Hf Hf O O Hf Hf O O O O Hf O O O O Hf Hf O Hf Hf O O O O O O O O O Hf Hf Hf Hf O O O O O Hf O O Hf O O O O Hf O O O Hf Hf O O O Hf O O O Sr C O C O C O O C O O O O Sr O Sr O O O Sr", "tags": "10001011101011000110110111110011001110110101000100010101111001010000100011221212111121222222212221121212211211221112122212211111111212221122122111111111111111111111", "positions_angstrom": [[8.26, 2.204, 12.788], [0.514, 7.755, 8.177], [7.578, 5.099, 6.216], [5.448, 2.96, 7.57], [0.135, 0.105, 11.125], [6.96, 9.418, 5.999], [8.958, 6.992, 12.278], [9.649, 2.903, 12.287], [2.579, 0.61, 9.505], [1.35, 4.02, 5.631], [1.574, 10.036, 13.235], [0.034, 3.964, 6.616], [1.305, 1.583, 9.367], [4.264, 9.531, 12.708], [3.249, 5.728, 5.862], [6.077, 6.374, 8.47], [7.47, 6.648, 5.642], [9.97, 5.992, 10.029], [10.371, 1.26, 10.021], [3.808, 7.034, 6.626], [4.893, 5.017, 10.906], [8.244, 3.062, 8.364], [5.039, 7.69, 5.797], [7.976, 0.621, 12.484], [1.085, 6.091, 12.065], [9.836, 2.611, 10.704], [7.926, 0.353, 10.876], [5.028, 4.367, 16.387], [6.71, 7.757, 7.903], [0.316, 5.029, 7.807], [6.54, 10.412, 9.975], [2.753, 9.579, 12.121], [4.504, 6.445, 8.0], [2.979, 3.756, 7.703], [6.603, 0.044, 13.128], [2.791, 0.281, 11.06], [9.666, 4.478, 12.43], [4.164, 3.02, 8.527], [9.972, 5.957, 11.699], [0.344, 1.963, 13.034], [4.05, 3.232, 5.379], [2.01, 6.236, 9.571], [5.555, 2.891, 5.964], [0.23, 0.323, 12.724], [9.461, 0.794, 8.81], [3.743, 1.508, 8.935], [9.966, 0.881, 7.28], [5.457, 0.796, 10.904], [0.534, 10.145, 6.968], [2.902, 4.169, 6.112], [2.411, 9.718, 8.707], [5.979, 5.975, 10.098], [6.595, 4.036, 5.451], [4.07, 5.629, 16.934], [0.008, 2.388, 7.004], [9.25, 10.348, 13.233], [6.27, 8.893, 10.252], [3.709, 5.955, 11.474], [2.387, 8.201, 11.411], [0.559, 6.25, 8.818], [9.084, 4.483, 6.05], [5.104, 0.486, 12.481], [1.488, 8.949, 7.621], [4.422, 3.843, 9.925], [8.576, 0.774, 6.47], [6.12, 1.372, 5.788], [6.996, 5.216, 7.751], [7.029, 0.372, 6.725], [2.279, 6.617, 11.124], [2.605, 8.134, 6.736], [6.599, 0.377, 8.349], [6.583, 7.89, 6.278], [3.768, 9.066, 19.076], [9.622, 7.161, 16.31], [6.568, 5.527, 24.613], [1.649, 0.279, 22.807], [6.632, 3.743, 20.458], [2.76, 9.026, 23.089], [1.022, 5.426, 18.946], [9.426, 3.777, 22.609], [0.082, 2.274, 20.321], [4.024, 2.346, 19.147], [0.7, 3.309, 16.098], [1.195, 3.954, 20.556], [4.126, 2.029, 24.577], [5.816, 6.99, 17.398], [0.174, 0.276, 24.194], [4.179, 0.28, 22.613], [9.374, 2.029, 24.568], [2.763, 2.029, 23.098], [8.01, 5.526, 23.085], [9.373, 5.532, 24.564], [6.57, 9.022, 24.614], [4.792, 0.444, 19.017], [1.317, 2.027, 24.621], [5.425, 0.273, 24.198], [4.176, 3.776, 22.614], [7.601, 8.98, 20.978], [4.629, 8.562, 17.35], [6.895, 3.774, 22.806], [6.221, 7.35, 20.69], [5.423, 7.274, 24.191], [5.627, 6.16, 13.827], [5.424, 3.775, 24.199], [8.012, 2.026, 23.091], [7.162, 5.586, 21.013], [4.332, 1.575, 13.3], [1.646, 3.777, 22.808], [8.004, 3.594, 19.015], [4.976, 4.153, 19.32], [9.424, 7.276, 22.602], [6.896, 0.275, 22.804], [4.847, 6.788, 19.303], [0.156, 5.462, 21.237], [8.933, 1.804, 19.282], [0.171, 3.777, 24.197], [8.586, 9.042, 19.188], [2.76, 5.528, 23.091], [1.316, 5.529, 24.615], [9.428, 0.28, 22.606], [10.088, 10.474, 19.354], [4.174, 7.274, 22.607], [6.569, 2.023, 24.618], [6.138, 0.342, 20.588], [2.287, 0.01, 18.804], [2.59, 1.962, 20.886], [1.288, 0.392, 20.478], [10.107, 7.839, 19.386], [5.322, 2.159, 20.743], [2.385, 7.517, 18.794], [2.066, 9.027, 20.963], [0.171, 7.276, 24.189], [7.192, 7.52, 18.851], [1.643, 7.277, 22.797], [4.126, 9.024, 24.564], [8.01, 9.025, 23.083], [3.177, 5.515, 18.843], [7.497, 0.33, 19.051], [6.894, 7.276, 22.796], [1.318, 9.023, 24.614], [1.044, 7.043, 20.463], [9.375, 9.027, 24.559], [4.124, 5.529, 24.569], [2.733, 5.529, 20.891], [6.803, 7.827, 12.236], [0.333, 2.2, 16.594], [2.456, 3.548, 18.873], [5.299, 4.998, 13.637], [7.122, 3.408, 10.353], [7.681, 3.243, 9.352], [7.771, 1.962, 21.0], [8.811, 9.07, 17.08], [8.62, 7.908, 16.483], [5.07, 9.059, 20.654], [4.852, 4.214, 14.633], [6.449, 5.043, 16.734], [9.802, 2.238, 17.421], [0.828, 9.189, 17.277], [7.425, 7.588, 16.158], [9.535, 4.904, 17.47], [0.904, 1.094, 16.319], [4.446, 2.949, 16.901], [5.378, 4.407, 12.436], [2.856, 2.252, 14.887]]}, "structure_after_r2SCAN": {"cell_angstrom": [10.5, 10.5, 30.0], "elements": "O O Si O O O O Si Si O O Si O O O Si O O Si Si Si O O Si O O O Si O O Si Si O O O O O Si Si O O O Si Si O O Si O O Si O O O O O O O O O Si O Si Si O O O O Si Si O O Si Hf O O O Hf Hf O O O Hf O Hf O Hf Hf O O Hf Hf O O O O Hf O O O O Hf Hf O Hf Hf O O O O O O O O O Hf Hf Hf Hf O O O O O Hf O O Hf O O O O Hf O O O Hf Hf O O O Hf O O O Sr C O C O C O O C O O O O Sr O Sr O O O Sr", "tags": "10001011101011000110110111110011001110110101000100010101111001010000100011221212111121222222212221121212211211221112122212211111111212221122122111111111111111111111", "positions_angstrom": [[8.286, 2.329, 12.806], [0.514, 7.755, 8.177], [7.578, 5.099, 6.216], [5.448, 2.96, 7.57], [0.103, 0.11, 11.09], [6.96, 9.418, 5.999], [9.187, 7.104, 12.339], [9.681, 2.963, 12.248], [2.572, 0.614, 9.498], [1.35, 4.02, 5.631], [1.508, 9.995, 13.212], [0.034, 3.964, 6.616], [1.305, 1.596, 9.358], [4.237, 9.599, 12.739], [3.249, 5.728, 5.862], [6.077, 6.374, 8.47], [7.47, 6.648, 5.642], [10.012, 6.001, 10.056], [10.366, 1.29, 10.007], [3.808, 7.034, 6.626], [4.966, 5.06, 10.804], [8.238, 3.024, 8.289], [5.039, 7.69, 5.797], [7.949, 0.766, 12.486], [1.2, 6.025, 12.053], [9.842, 2.662, 10.666], [7.914, 0.544, 10.877], [5.317, 4.548, 15.996], [6.71, 7.757, 7.903], [0.316, 5.029, 7.807], [6.609, 10.419, 9.967], [2.739, 9.58, 12.122], [4.504, 6.445, 8.0], [2.979, 3.756, 7.703], [6.573, 0.19, 13.11], [2.745, 0.274, 11.055], [9.713, 4.531, 12.441], [4.164, 3.02, 8.527], [10.08, 5.99, 11.718], [0.368, 1.986, 12.93], [4.05, 3.232, 5.379], [2.03, 6.253, 9.543], [5.555, 2.891, 5.964], [0.208, 0.349, 12.681], [9.461, 0.794, 8.81], [3.743, 1.508, 8.935], [9.966, 0.881, 7.28], [5.417, 0.704, 10.82], [0.534, 10.145, 6.968], [2.902, 4.169, 6.112], [2.411, 9.718, 8.707], [6.034, 6.028, 10.059], [6.595, 4.036, 5.451], [4.259, 5.813, 16.247], [0.008, 2.388, 7.004], [9.21, 10.428, 13.201], [6.525, 8.89, 10.292], [3.764, 5.922, 11.435], [2.433, 8.183, 11.418], [0.559, 6.25, 8.818], [9.084, 4.483, 6.05], [5.075, 0.53, 12.409], [1.488, 8.949, 7.621], [4.458, 3.862, 9.884], [8.576, 0.774, 6.47], [6.12, 1.372, 5.788], [6.996, 5.216, 7.751], [7.029, 0.372, 6.725], [2.347, 6.605, 11.091], [2.605, 8.134, 6.736], [6.599, 0.377, 8.349], [6.583, 7.89, 6.278], [3.842, 9.347, 18.34], [9.602, 7.433, 15.489], [6.727, 5.817, 23.784], [1.808, 0.569, 21.978], [6.77, 4.043, 19.699], [2.919, 9.316, 22.26], [1.1, 5.716, 18.156], [9.585, 4.067, 21.78], [0.199, 2.567, 19.416], [4.138, 2.649, 18.502], [0.727, 3.598, 15.434], [1.258, 4.256, 19.745], [4.285, 2.319, 23.748], [5.872, 7.336, 16.589], [0.333, 0.566, 23.365], [4.338, 0.57, 21.784], [9.534, 2.319, 23.739], [2.922, 2.319, 22.269], [8.169, 5.816, 22.256], [9.532, 5.822, 23.735], [6.729, 9.312, 23.784], [4.827, 0.727, 18.327], [1.476, 2.317, 23.792], [5.584, 0.563, 23.369], [4.336, 4.066, 21.785], [7.751, 9.256, 20.148], [4.657, 8.866, 16.565], [7.055, 4.064, 21.977], [6.354, 7.639, 19.871], [5.582, 7.564, 23.362], [5.752, 6.261, 13.592], [5.583, 4.065, 23.37], [8.171, 2.316, 22.262], [7.325, 5.892, 20.192], [4.299, 1.706, 13.078], [1.806, 4.067, 21.979], [8.1, 3.872, 18.244], [5.076, 4.506, 18.679], [9.583, 7.566, 21.773], [7.055, 0.565, 21.975], [4.929, 7.13, 18.517], [0.206, 5.762, 20.41], [9.004, 2.072, 18.456], [0.33, 4.067, 23.368], [8.668, 9.348, 18.326], [2.919, 5.818, 22.262], [1.475, 5.819, 23.786], [9.587, 0.57, 21.777], [10.155, 10.76, 18.562], [4.333, 7.564, 21.778], [6.728, 2.313, 23.788], [6.253, 0.613, 19.811], [2.335, 0.259, 17.976], [2.683, 2.233, 20.093], [1.372, 0.679, 19.638], [10.201, 8.147, 18.519], [5.484, 2.441, 20.02], [2.457, 7.791, 17.986], [2.227, 9.324, 20.132], [0.33, 7.566, 23.36], [7.269, 7.842, 17.998], [1.802, 7.567, 21.968], [4.286, 9.315, 23.735], [8.169, 9.316, 22.254], [3.268, 5.828, 18.102], [7.555, 0.61, 18.225], [7.053, 7.566, 21.967], [1.477, 9.314, 23.784], [1.092, 7.334, 19.634], [9.534, 9.317, 23.73], [4.284, 5.819, 23.74], [2.804, 5.832, 20.108], [7.08, 7.998, 12.357], [0.312, 2.471, 15.86], [2.581, 3.86, 18.106], [5.541, 5.071, 13.377], [7.174, 3.47, 10.293], [7.706, 3.255, 9.286], [7.917, 2.228, 20.195], [8.871, 9.383, 16.22], [8.646, 8.234, 15.626], [5.209, 9.333, 19.883], [5.184, 4.231, 14.32], [6.698, 5.324, 16.264], [9.679, 2.479, 16.528], [0.94, 9.398, 16.408], [7.431, 7.974, 15.255], [9.471, 5.182, 16.626], [0.939, 1.381, 15.666], [4.734, 3.125, 16.483], [5.656, 4.49, 12.207], [2.956, 2.646, 14.604]]}, "run_times": ["melt and quench of 2 cells with the learned potential PET-MAD, 64 runs (164 atoms): 3,120 to 6,365 s each on 4 vCPUs (AMD EPYC, Intel Xeon).", "r²SCAN relaxation, 126 runs (164 atoms): 110 to 1,113 s each on 16 vCPUs (AMD EPYC, Intel Xeon).", "HSE06 single point, 4 runs (164 atoms): 417 to 576 s each on 16 vCPUs (AMD EPYC)."]}